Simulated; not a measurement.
{"formula": "BiMn2InO6", "space_group": "R3", "property": "band gap", "method": {"name": "HSE06, without phonons or spin–orbit coupling, but for the values that name the coupling", "program": "dft", "known_error": "In our tests on 44 magnetic insulators of 3d metals, HSE06 missed the measured gap, mostly an edge of absorption, by 0.7 eV on average, and was usually too wide."}, "notes": ["The least direct gap is taken within one spin.", "HSE06's band edges were sought on its k-mesh, at points where the ground state's bands lie at or near their edges, and where its own levels pointed to a narrower gap. So a place that symmetry doesn't fix is usually taken from those bands, and is only rough.", "HSE06 can hold up moments and open a false gap in a compound that is really a metal, as many with one d electron or a mixed valence are.", "That is with the moments along c, and is only an estimate, since a magnet's band edges may be other states in the two methods.", "Coordinates of k are in the reciprocal axes of the conventional cell.", "The remaining notes are on the crystal's structure and ground state.", "r²SCAN+U can choose the wrong magnetic order, or give one to a crystal that really has none."], "structure": {"cell": {"a": 5.419, "c": 14.036}, "sites": [["Bi", "3a", 0, 0, 0], ["Mn", "3a", 0, 0, 0.2195], ["Mn", "3a", 0, 0, 0.7268], ["In", "3a", 0, 0, 0.512], ["O", "9b", 0.0605, 0.6931, 0.7964], ["O", "9b", 0.0883, 0.3343, 0.2911]], "relaxed_in": "r²SCAN+U (U = 1.7 eV on Mn)", "starting_structure": "a calculated one from the Alexandria database"}, "values": {"band_gap_eV": 1.1, "gap_type": "indirect", "valence_top_at": "zone-boundary point k = (0.5, 0, 0.5)", "conduction_bottom_at": "zone-boundary point k = (0, 0.5, 1)", "least_direct_gap_eV": 1.5, "least_direct_gap_at": "near k = (0.47, 0.05, 0.48)", "band_gap_with_spin_orbit_eV": 1.09, "sizes_of_the_largest_moments_within_atomic_spheres_μB": {"Mn": 4.06}}, "ground_state": {"method": "r²SCAN+U", "program": "dft", "energy_above_hull_meV_per_atom": 68, "band_gap_eV": 0.48, "band_gap_with_spin_orbit_eV": 0.47, "magnetic_order": "ferromagnetic"}, "notes_on_the_results": {"notes": ["Both edges belong to the majority spin.", "The gap with spin–orbit coupling is HSE06's, less the 0.01 eV that the coupling takes from the gap in r²SCAN+U on this structure.", "The coupling changes the ground state's gap by at most a third, and on average narrows its direct gaps by under a third of the least one, so the bands are taken not to be inverted by it."]}, "run_times": {"this_property": ["HSE06 single point with band energies (10 atoms, 4×4×4 k-mesh, bands at 2 k-points, spin-polarised): 31 s on 16 vCPUs (AMD EPYC)."]}}